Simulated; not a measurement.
{"series": "the step H in the O vacancy → the vacancy + H on a nearby anion, in a cell of charge +1, at the O vacancy of amorphous SiO₂ in a stack of SiO₂ on the polar faces of Al₀.₂₅Ga₀.₇₅N, by its depth at interface 1, the metal face, (0001), of Al₀.₂₅Ga₀.₇₅N under SiO₂", "what_changes": "its depth, and with it the local bonds and strain, which differ from site to site", "about": "These values are gathered from the members' own records, and the series may have further members that aren't given here. A pair of members is compared in the methods that have both. The methods disagree on it if two put it in opposite orders, each by more than any stated margin, and it's otherwise too close to tell if one is within that margin. Signs are counted likewise. A percentage is null where the mean size is within the margin. Agreement between methods doesn't show that they're right.", "quantities": [{"quantity": "the barrier from the start, in eV", "methods_and_checks": ["Plane-wave PAW DFT, with waves that fade out about a cutoff of 510 eV and end at 561, the one k-point (¼, ¼, ¼) and 0.01 eV of Gaussian smearing. A learned potential proposed each route, and r²SCAN and HSE06 each relaxed its ends and its elastic band, unless a member's note says otherwise. The other hybrids are single points on HSE06's path, and the other functionals on r²SCAN's. Each member has its own lowest route, so the partner atoms can differ, as well as what the series changes. A route has a start and an end. Each is this route's own local minimum, with the reactants or the products side by side, and their lowest form can lie well under it. Against 10 measured activation energies of H₂'s reaction with dangling bonds and of the H's loss, with zero-point terms, HSE06 was 0.35 eV off on average (16% of their size). That missed our marks, but beat predicting no change between like cases. The others' mean misses were: HISS 0.36 eV (17%), r²SCAN 0.39 eV (18%). At the Si and Ge of a channel, its barriers counted from H₂ in the gas were on average 0.33 eV too low (21%), and its energies to free an H atom 0.48 eV too high (18%). Some of the measured barriers count from H₂ dissolved in the oxide, which could move that first error by 0.1 eV (6%) either way. Those are all in Si, SiGe, SiC or SiO₂, and no other material's, passivant's or step's energy was checked."], "members": [{"member": "at a depth of 1.0 Å (O238, which was bonded to one Al and one Si)", "note": "The two paths differ in whether Al145–Si185 changes, so some of the functionals' spread may come from that.", "HSE06": 1.89, "HISS": 2.12, "r²SCAN": 1.92}, {"member": "at a depth of 1.4 Å (O243, which was bonded to two Si and one Ga)", "note": "In r²SCAN another route's end, with the products placed otherwise, lies 0.36 eV under this one's, so the barrier from there is that much higher.", "HSE06": 3.0, "HISS": 3.31, "r²SCAN": 2.9}], "agreement": {"margin": 0.05, "all methods": {"on_each_member's_sign": {"agree": 2, "disagree": 0}, "on_each_pair's_order": {"agree": 1, "disagree": 0}}, "HISS against HSE06": {"on_each_member's_sign": {"agree": 2, "disagree": 0}, "on_each_pair's_order": {"agree": 1, "disagree": 0}, "mean_difference": 0.27, "mean_absolute_difference_as_percent_of_the_mean_size": 11.0, "mean_absolute_difference_in_changes_between_members_as_percent_of_their_mean_size": 7.2}, "r²SCAN against HSE06": {"on_each_member's_sign": {"agree": 2, "disagree": 0}, "on_each_pair's_order": {"agree": 1, "disagree": 0}, "mean_difference": -0.035, "mean_absolute_difference_as_percent_of_the_mean_size": 2.7, "mean_absolute_difference_in_changes_between_members_as_percent_of_their_mean_size": 11.7}}}, {"quantity": "the reverse barrier, in eV", "methods_and_checks": ["Plane-wave PAW DFT, with waves that fade out about a cutoff of 510 eV and end at 561, the one k-point (¼, ¼, ¼) and 0.01 eV of Gaussian smearing. A learned potential proposed each route, and r²SCAN and HSE06 each relaxed its ends and its elastic band, unless a member's note says otherwise. The other hybrids are single points on HSE06's path, and the other functionals on r²SCAN's. Each member has its own lowest route, so the partner atoms can differ, as well as what the series changes. A route has a start and an end. Each is this route's own local minimum, with the reactants or the products side by side, and their lowest form can lie well under it. Against 10 measured activation energies of H₂'s reaction with dangling bonds and of the H's loss, with zero-point terms, HSE06 was 0.35 eV off on average (16% of their size). That missed our marks, but beat predicting no change between like cases. The others' mean misses were: HISS 0.36 eV (17%), r²SCAN 0.39 eV (18%). At the Si and Ge of a channel, its barriers counted from H₂ in the gas were on average 0.33 eV too low (21%), and its energies to free an H atom 0.48 eV too high (18%). Some of the measured barriers count from H₂ dissolved in the oxide, which could move that first error by 0.1 eV (6%) either way. Those are all in Si, SiGe, SiC or SiO₂, and no other material's, passivant's or step's energy was checked."], "members": [{"member": "at a depth of 1.0 Å (O238, which was bonded to one Al and one Si)", "note": "The two paths differ in whether Al145–Si185 changes, so some of the functionals' spread may come from that.", "HSE06": 0.16, "HISS": 0.21, "r²SCAN": 0.07}, {"member": "at a depth of 1.4 Å (O243, which was bonded to two Si and one Ga)", "note": "In r²SCAN another route's end, with the products placed otherwise, lies 0.36 eV under this one's, so the barrier from there is that much higher.", "HSE06": 1.82, "HISS": 1.96, "r²SCAN": 1.68}], "agreement": {"margin": 0.05, "all methods": {"on_each_member's_sign": {"agree": 2, "disagree": 0}, "on_each_pair's_order": {"agree": 1, "disagree": 0}}, "HISS against HSE06": {"on_each_member's_sign": {"agree": 2, "disagree": 0}, "on_each_pair's_order": {"agree": 1, "disagree": 0}, "mean_difference": 0.095, "mean_absolute_difference_as_percent_of_the_mean_size": 9.6, "mean_absolute_difference_in_changes_between_members_as_percent_of_their_mean_size": 5.4}, "r²SCAN against HSE06": {"on_each_member's_sign": {"agree": 2, "disagree": 0}, "on_each_pair's_order": {"agree": 1, "disagree": 0}, "mean_difference": -0.115, "mean_absolute_difference_as_percent_of_the_mean_size": 11.6, "mean_absolute_difference_in_changes_between_members_as_percent_of_their_mean_size": 3.0}}}, {"quantity": "the reaction energy, in eV", "methods_and_checks": ["Plane-wave PAW DFT, with waves that fade out about a cutoff of 510 eV and end at 561, the one k-point (¼, ¼, ¼) and 0.01 eV of Gaussian smearing. A learned potential proposed each route, and r²SCAN and HSE06 each relaxed its ends and its elastic band, unless a member's note says otherwise. The other hybrids are single points on HSE06's path, and the other functionals on r²SCAN's. Each member has its own lowest route, so the partner atoms can differ, as well as what the series changes. A route has a start and an end. Each is this route's own local minimum, with the reactants or the products side by side, and their lowest form can lie well under it. Against 10 measured activation energies of H₂'s reaction with dangling bonds and of the H's loss, with zero-point terms, HSE06 was 0.35 eV off on average (16% of their size). That missed our marks, but beat predicting no change between like cases. The others' mean misses were: HISS 0.36 eV (17%), r²SCAN 0.39 eV (18%). At the Si and Ge of a channel, its barriers counted from H₂ in the gas were on average 0.33 eV too low (21%), and its energies to free an H atom 0.48 eV too high (18%). Some of the measured barriers count from H₂ dissolved in the oxide, which could move that first error by 0.1 eV (6%) either way. Those are all in Si, SiGe, SiC or SiO₂, and no other material's, passivant's or step's energy was checked."], "members": [{"member": "at a depth of 1.0 Å (O238, which was bonded to one Al and one Si)", "note": "The two paths differ in whether Al145–Si185 changes, so some of the functionals' spread may come from that.", "HSE06": 1.73, "HISS": 1.91, "r²SCAN": 1.85}, {"member": "at a depth of 1.4 Å (O243, which was bonded to two Si and one Ga)", "note": "In r²SCAN another route's end, with the products placed otherwise, lies 0.36 eV under this one's, so the barrier from there is that much higher.", "HSE06": 1.18, "HISS": 1.34, "r²SCAN": 1.22}], "agreement": {"margin": 0.05, "all methods": {"on_each_member's_sign": {"agree": 2, "disagree": 0}, "on_each_pair's_order": {"agree": 1, "disagree": 0}}, "HISS against HSE06": {"on_each_member's_sign": {"agree": 2, "disagree": 0}, "on_each_pair's_order": {"agree": 1, "disagree": 0}, "mean_difference": 0.17, "mean_absolute_difference_as_percent_of_the_mean_size": 11.7, "mean_absolute_difference_in_changes_between_members_as_percent_of_their_mean_size": 3.6}, "r²SCAN against HSE06": {"on_each_member's_sign": {"agree": 2, "disagree": 0}, "on_each_pair's_order": {"agree": 1, "disagree": 0}, "mean_difference": 0.08, "mean_absolute_difference_as_percent_of_the_mean_size": 5.5, "mean_absolute_difference_in_changes_between_members_as_percent_of_their_mean_size": 14.5}}}]}